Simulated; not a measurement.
{"formula": "NaRaY(BO3)2", "space_group": "R-3", "property": "relaxed structure and formation energy", "method": {"name": "r²SCAN", "program": "dft", "known_error": "On oxides and halides in our tests, it missed measured formation enthalpies by 0.07 eV per atom and volumes by 1% on average."}, "notes": ["A learned potential took the relaxation's first steps, and DFT finished it. No distortion of lower symmetry was looked for, except any that an order of spins or orbitals brings, so the crystal may be unstable against one.", "The values with spin–orbit coupling rest on a further run, with no atom moved. All the others leave it out.", "The hull is built from a list of measured and predicted phases of these elements, in the same method. Most of those were relaxed by a learned potential and then loosely by DFT, which in a few left the potential's cell as it was.", "In our tests the cohesive energies of 22 transition metals missed by 0.4 eV per atom on average, and a compound carries its elements' errors in proportion.", "A label such as Y1 counts that element's sites, in the structure's order.", "Our list of phases has no other structure of this formula, so none was compared.", "Nearly all the compounds of Ra from which the hull is built are copies of like elements' compounds, so a missing competing phase is likelier than usual.", "Radium has no stable isotope, so this crystal is radioactive.", "The gap in r²SCAN is typically 20 to 30% too narrow, by our tests."], "values": {"formation_energy_eV_per_atom": -2.988, "energy_above_hull_meV_per_atom": 6, "cohesive_energy_eV_per_atom": 6.27, "band_gap_eV": 4.2, "gap_is_direct": true, "least_direct_gap_eV": 4.2, "density_g_per_cm3": 4.88, "volume_Å3_per_atom": 14.09, "magnetic_order": "none", "formation_energy_with_spin_orbit_eV_per_atom": -2.987, "band_gap_with_spin_orbit_eV": 4.21, "least_direct_gap_with_spin_orbit_eV": 4.21, "dimensions_of_bonding": 3, "is_polar": false, "nearest_neighbours_Å": {"B–O": 1.37, "Y–O": 2.23, "Na–O": 2.38, "Ra–O": 2.88}, "neighbours": {"Na": "6 O (3 at 2.38 and 3 at 3.04 Å) [3 more O at 3.26 Å]", "Ra": "9 O (6 at 2.88 and 3 at 2.98 Å)", "Y1": "6 O at 2.23 Å [YO₆ octahedron, angles 85 to 95°]", "Y2": "6 O at 2.26 Å [YO₆ octahedron, angles 87 to 93°]", "B1 and B2": "3 O at 1.37 to 1.39 Å", "O1": "1 B at 1.37 Å, 1 Y at 2.23 Å and 2 Ra at 2.88 Å", "O2": "1 B at 1.39 Å, 1 Y at 2.26 Å, 2 Na at 2.38 and 3.04 Å and 1 Ra at 2.98 Å"}, "shortest_distances_of_other_pairs_Å": {"Na–B": 2.97, "Ra–B": 3.27, "Na–Y": 3.48, "Ra–Y": 3.76, "Na–Ra": 3.8}, "lowest_mixture_of_other_formulas": [{"formula": "Ra3Y(BO3)3", "space_group": "P6_3cm", "share_of_atoms": 0.485, "formation_energy_eV_per_atom": -3.098, "structure_is_by_analogy": true}, {"formula": "Na3Y(BO3)2", "space_group": "P2_1/c", "share_of_atoms": 0.364, "formation_energy_eV_per_atom": -2.695, "structure_is_from": "the Materials Project"}, {"formula": "YBO3", "space_group": "Cmcm", "share_of_atoms": 0.151, "formation_energy_eV_per_atom": -3.377, "structure_is_from": "the Materials Project"}], "energy_above_that_mixture_meV_per_atom": 6}, "structure": {"cell": {"a": 5.388, "c": 36.973}, "sites": [["Na", "6c", 0, 0, 0.1242], ["Ra", "6c", 0, 0, 0.3984], ["Y", "3a", 0, 0, 0], ["Y", "3b", 0, 0, 0.5], ["B", "6c", 0, 0, 0.2045], ["B", "6c", 0, 0, 0.2959], ["O", "18f", 0.039, 0.5193, 0.3712], ["O", "18f", 0.0449, 0.4612, 0.8707]], "relaxed_in": "r²SCAN", "before_relaxation": {"source": "a guess, made by putting other elements into another crystal's structure, with its cell estimated from like compounds, by learned potentials and a fit to DFT's volumes", "space_group": "R-3", "cell": {"a": 5.42, "c": 36.658}, "sites": [["Na", "6c", 0, 0, 0.1234], ["Ra", "6c", 0, 0, 0.3977], ["Y", "3a", 0, 0, 0], ["Y", "3b", 0, 0, 0.5], ["B", "6c", 0, 0, 0.2049], ["B", "6c", 0, 0, 0.2956], ["O", "18f", 0.0404, 0.5193, 0.3711], ["O", "18f", 0.0449, 0.4634, 0.871]]}}, "notes_on_the_results": {"notes": ["Through its 6 O, Na shares edges with 3 Ra, 3 Y and 3 B, and corners with 6 Na (Na–O–Na 168°). Through its 9 O, Ra shares a face with 1 Y, edges with 3 Na, 3 Y and 3 B, and corners with 6 Ra and 3 B. Through its 6 O, Y1 shares edges with 6 Ra, and corners with 6 B. Through its 6 O, Y2 shares faces with 2 Ra, edges with 6 Na, and corners with 6 B. Through its 3 O, B1 shares edges with 3 Na, and corners with 3 Ra and 3 Y. Through its 3 O, B2 shares edges with 3 Ra, and corners with 3 Y.", "The formation energy is relative to bcc Na, bcc Ra, hcp Y (ferromagnetic in r²SCAN, unlike the real metal; the moments lower that metal by about 40 meV per Y atom), α-rhombohedral B and O₂ molecules.", "The relaxed crystal is itself among the listed phases, one built by analogy with a form of NaBaYB₂O₆.", "No moments survive from a start with parallel spins.", "The band gap is direct, at Γ."]}, "run_times": {"relaxation_and_ground_state": ["The learned potential PET-MAD, first guess at the structure, which DFT may not use (22 atoms): 22 s on 4 vCPUs (AMD EPYC).", "r²SCAN single point, 2 runs (22 atoms): 14 s (25 k-points) and 54 s (49 k-points, spin-polarised) on 4 vCPUs (Intel Xeon).", "r²SCAN single point (22 atoms, 121 k-points): 11 s on 16 vCPUs (Intel Xeon).", "r²SCAN relaxation (22 atoms, 49 k-points, 8 steps): 42 s on 16 vCPUs (Intel Xeon).", "r²SCAN single point with band energies (22 atoms, 49 k-points, bands at 50 k-points): 12 s on 16 vCPUs (Intel Xeon).", "r²SCAN single point with band energies (22 atoms, 49 k-points, bands at 3 k-points): 23 s on 4 vCPUs (Intel Xeon).", "r²SCAN+SOC single point with band energies (22 atoms, 25 k-points, bands at 8 k-points): 38 s on 16 vCPUs (Intel Xeon).", "Together these used 35 vCPU-minutes."]}}